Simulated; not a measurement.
{"formula": "LaVO4", "space_group": "P2_1/c", "property": "the gap and the moments in a hybrid functional", "method": {"name": "a hybrid functional, starting from the crystal as relaxed in r²SCAN", "program": "dft", "settings": {"hybrid": "PBE0"}, "run_in": "PBE0", "as_run": ["The DFT code calculated the crystal as relaxed in r²SCAN, with no atom moved, in PBE0, which has 25% exact exchange at every range, with the rest of exchange and correlation from PBE."], "in_general": "Bands and any moments are made self-consistent in the hybrid from the ground state's magnetic order, with atoms held and without spin–orbit coupling. The less a crystal screens, the more exact exchange it needs. In our tests against 125 nonmagnetic solids' measured gaps, HSE06 was mostly nearer where PBE0 gave under 5 eV, which averaged 0.5 too wide. PBE0 was nearer above. Beyond 6.5 eV both fell short. The DFT code gives the levels and the moments, and our own scripts find the band edges among them."}, "notes": ["The DFT code calculated the crystal as relaxed in r²SCAN, with no atom moved, in PBE0, which has 25% exact exchange at every range, with the rest of exchange and correlation from PBE."], "values": {"band_gap_by_PBE0_in_eV": 5.92}, "structure": {"cell": {"a": 6.724, "b": 7.29, "c": 8.4, "beta": 125.73}, "sites": [["La", "4e", 0.1756, 0.1564, 0.2781], ["V", "4e", 0.3138, 0.6649, 0.1988], ["O", "4e", 0.1116, 0.6562, 0.6141], ["O", "4e", 0.1814, 0.0016, 0.7541], ["O", "4e", 0.3424, 0.6054, 0.0181], ["O", "4e", 0.391, 0.2202, 0.1183]], "relaxed_in": "r²SCAN", "starting_structure": "a measured one from the Crystallography Open Database"}, "notes_on_the_results": {"notes": ["Band gap (PBE0): 5.92 eV, indirect, from the zone-boundary point k = (0.5, 0, 0) to a point near k = (0.5, 0.38, 0). The least direct gap is 6.03 eV, at a point near k = (0.33, 0.11, 0.2). r²SCAN's own gap is 3.94 eV, and its least direct gap is 4.03 eV. Here k is in the reciprocal axes of the conventional cell."]}, "run_times": {"this_calculation": ["PBE0 single point with band energies (24 atoms, 20 k-points, bands at 8 k-points): 37 s on 16 vCPUs (AMD EPYC)."]}}